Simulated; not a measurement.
{"title": "On InF₃(01-12), TiCl₄ hands one Cl to one In atom that has 2 already, and leaves with one of the surface's halogen atoms", "sort": "barrier of a ligand exchange", "process": "A model of a step in thermal atomic layer etching. Materials and reagents are varied systematically, so this pair needn't be a known or workable etch.", "equation": "F* + TiCl₄ → Cl* + TiFCl₃", "notation": "A star marks what is bound to the surface. Each gas is the one written molecule, though some would condense or form dimers, as those of Al and Ga do strongly.", "surface": "InF₃(01-12). The reacting atom is one of the top In atoms, chosen for its low coordination. Before any exchange it has 6 F as neighbours, of which no F is terminal. Only paths that hand the ligand to that atom were searched. It already carries 2 Cl in place of as many of the surface's F, in the lowest form that a search with the potential and DFT's relaxations found. That state may be metastable, since the learned potential met a form 0.34 eV below its own lowest, in which a ligand was no longer bonded to the reacting atom, and which DFT didn't calculate.", "series": [{"series": "On fluorides and fluorinated surfaces, TiCl₄ hands one Cl to a metal atom that has 2 already, and leaves with one of the surface's halogen atoms", "what_changes": "the surface", "here": "InF₃(01-12)"}, {"series": "On InF₃(01-12), a reagent hands one Cl to one In atom that has 2 already, and leaves with one of the surface's halogen atoms", "what_changes": "the reagent", "here": "TiCl₄"}, {"series": "On InF₃(01-12), TiCl₄ hands one Cl after another to one In atom", "what_changes": "the number that the atom has already", "here": 2}], "method": {"slab": "The slab was cut from the crystal, at r²SCAN+rVV10's lattice, as a stoichiometric and nonpolar one whose ending the learned potential PET-MAD chose. Both its sides were relaxed in r²SCAN+rVV10 before its lowest atoms were held. As it relaxed, the face rebuilt itself, so that its top octahedra share edges in pairs, and none has a terminal F. For this record DFT relaxed all but the 24 held atoms of the slab's 96 (In₂₄Cl₂F₇₀), in a periodic cell of 11.46 by 11.74 Å at 61° (1.17 nm²) that is 27.5 Å high.", "dft": "Plane-wave PAW DFT, with a cutoff of 570 eV (around which the plane waves fade out), the Γ point alone, Gaussian smearing of 0.02 eV and a dipole correction. Each gas is one molecule in a box, at the same cutoff. Structures were converged on r²SCAN+rVV10's own forces, to 0.03 eV/Å unless a doubt says otherwise, by our optimiser, in which a learned potential only chooses the next point. Each energy is then a single point with a search for lower electronic states, magnetic ones included. The values in HSE06-D3(BJ), rev-vdW-DF2, RPBE and ωB97M-V are such single points on r²SCAN+rVV10's structures, and not those methods' own minima or saddles. RPBE has no dispersion term, so can put a state that dispersion binds, as it does a large adsorbed molecule, far too high.", "search": "Paths were searched with the potential PET-MAD (PET-MAD-S 1.6, learned from r²SCAN without spin), with D3(BJ) added. From 64 choices of reacting atoms it relaxed 203 poses with the bonds half made, tried to climb from 37 of them to saddles, and drove the bonds from 52 other starts, and found 10 paths, repeats included. The choices were of these sorts: Ti goes to a bridging F of the same In atom; Ti goes to a bridging F that isn't bonded to that In atom. 4 of the lowest paths were then tried in DFT. The record gives one that runs downhill from the gas if there is one, and otherwise the lowest, preferring those without side reactions. A lower path, or another reaction altogether, may exist. Any barrier between the gas and the path's start wasn't searched for in DFT. Where a path's products lie above its saddle, it was ranked mostly by their energy in the potential. The potential also searched for deeper bound states, from about 30 starts in which the ligand had already passed. By the potential, none was deep enough for its rise to the products to exceed the path's largest.", "zero_point_terms": "They are harmonic, from the vibrations of 15 atoms at and around the reacting bonds, with all the others held.", "warnings": "The optimiser's points go through the program's interface for dynamics, which can warn of a trajectory's energy whenever the search jumps to an unrelated structure. A real change of electronic state at a given structure shows against its single point, and is then listed as a doubt."}, "known_errors": ["This sort missed our check against the temperatures at which chlorosilanes begin to exchange Cl for F on fluoride powders, which tests only an order. Over 14 cases, the path's highest point over the free reagent in r²SCAN+rVV10 put 16 of 22 like pairs (73%) in the measured order, where the mark was 75% and chance gives 50%. No other reagent or sort of surface was tested. Si(CH₃)₄, which doesn't react, lay above SiCl₄ on 5 of the 5 fluorides that have both values, where the mark was 5 of 6. No single step's measured barrier was found.", "A search with twice the effort and another seed led DFT to a highest saddle or a product over 0.1 eV lower in 8 of 28 repeated cases (by up to 1.19 eV), and to another sort of outcome in 3. On bare oxides alone, it found a lower one in 4 of 7. A finer k-mesh changed 14 cases' energies by 0.003 eV on average (0.4% of their mean size), and by at most 0.01.", "Molecules and crystals passed our check of the changes between like cases, against measured or tabulated enthalpies, which include the vibrations that these energies lack. r²SCAN+rVV10's mean errors, with their shares of the enthalpies' mean size, were 0.17 eV (5%) for 19 sublimations of halides, 0.10 eV (9%) for 13 gaseous dimers and adducts, 0.31 eV (33%) for 9 gas reactions that each exchange two to four F for Cl (half of it from InF₃ alone) and 0.33 eV (35%) for 4 reactions that form gaseous acetylacetonates. In the first two groups its values mostly lie above the enthalpies. On r²SCAN+rVV10's structures the four shares were 4, 8, 50 and 52% in HSE06-D3(BJ); 11, 10, 39 and 46% in rev-vdW-DF2; 43, 42, 41 and 53% in RPBE; 4, 5, 35 and 24% in ωB97M-V.", "Energies are electronic ones, extrapolated to no smearing, with no zero-point, thermal or entropy terms and no spin–orbit coupling. They hold for this slab and coverage, and the slab's size wasn't varied for this case."], "doubts": ["Some of these results are doubtful; see the notes after them."], "reacting_bonds": {"site_and_mechanism": "Ti goes to a bridging F that isn't bonded to that In atom", "bonds_to_form": ["Cl99–In22", "Ti97–F86"], "bonds_to_break": ["Ti97–Cl99"]}, "outcome": "No saddle was found on this path. The atoms were dragged into the product's bonding, and fell out of it when they were let go. So as far as it was followed, the step needs only the rise to the products apart. The rest of the way to the gas wasn't calculated.", "values": [{"quantity": "rise with no saddle", "definition": "The energy of the products apart less that of the path's start. r²SCAN+rVV10 found no saddle on the way. The other methods didn't test for one.", "eV": {"r²SCAN+rVV10": 1.74, "HSE06-D3(BJ)": 1.54, "rev-vdW-DF2": 1.25, "RPBE": -0.17, "ωB97M-V": 1.64}, "agreement": "The slab's 4 methods with dispersion span 0.49 eV, or 28% of r²SCAN+rVV10's value. RPBE, without dispersion, has the opposite sign to r²SCAN+rVV10.", "zero_point_term_to_add_eV": {"r²SCAN+rVV10": -0.03}}, {"quantity": "largest rise", "definition": "Each method's own largest rise from one state to a later one, between the reactants and the products, among the states that it calculated. In r²SCAN+rVV10 it's from the path's start to the products apart.", "eV": {"r²SCAN+rVV10": 1.74, "HSE06-D3(BJ)": 1.54, "rev-vdW-DF2": 1.25, "RPBE": 0.09, "ωB97M-V": 1.64}, "agreement": "The slab's 4 methods with dispersion span 0.49 eV, or 28% of r²SCAN+rVV10's value.", "zero_point_term_to_add_eV": {"r²SCAN+rVV10": -0.03}}, {"quantity": "adsorption energy", "definition": "The energy of the path's start less that of the reactants apart. It's negative where the gas binds. That state is a chemically bound adduct, with Ti97–F89 formed. Only places near the reacting sites were searched.", "eV": {"r²SCAN+rVV10": -1.97, "HSE06-D3(BJ)": -1.8, "rev-vdW-DF2": -1.51, "RPBE": 0.09, "ωB97M-V": -1.91}, "agreement": "The slab's 4 methods with dispersion agree on the sign, and span 0.46 eV, or 23% of r²SCAN+rVV10's value. RPBE, without dispersion, has the opposite sign to r²SCAN+rVV10.", "zero_point_term_to_add_eV": {"r²SCAN+rVV10": 0.04}}, {"quantity": "reaction energy", "definition": "The energy of the products apart less that of the reactants apart. It's negative where the step releases energy. The surface after was relaxed from this path's end, and may not be in its lowest form.", "eV": {"r²SCAN+rVV10": -0.23, "HSE06-D3(BJ)": -0.26, "rev-vdW-DF2": -0.26, "RPBE": -0.08, "ωB97M-V": -0.27}, "agreement": "The slab's 4 methods with dispersion agree on the sign, and span 0.04 eV, or 17% of r²SCAN+rVV10's value. RPBE, without dispersion, has the same sign as r²SCAN+rVV10.", "zero_point_term_to_add_eV": {"r²SCAN+rVV10": 0.0}}], "notes": ["Once the gas had left, the ligand moved to another atom, from In22 to In19 and In23.", "DFT also converged a saddle of a proposed path, at -1.20 eV from the reactants apart, which isn't on the path that is given."], "states": {"about": "All of these are r²SCAN+rVV10's, unless a key names another method. An atom's number is its place in the cell, and a bonded neighbour is any atom within about 1.3 times the sum of the covalent radii, which at a saddle can be a mere contact. Energies count from the surface before the step, with any arriving gas far away. A slab's gap and edges are those of the whole thin slab at its k-points, surface states and underside included, so they aren't the material's own. Where a molecule has no bound empty level, its LUMO is a state of its box. The dipole is the whole cell's, and is positive where its positive end is on top. A bond is called parted once it's over a fifth longer than at first, so its atoms can still be bonded neighbours.", "in_order": [{"state": "the surface before the step", "is": "a minimum", "bonded_neighbours_Å": {"In22": "F85 2.07, F41 2.08, F73 2.10, F87 2.12, Cl95 2.46, Cl96 2.57", "F86": "In23 2.07, In19 2.11"}, "bader_charges_e": {"In22": 2.08, "F86": -0.74}, "gap_eV": {"r²SCAN+rVV10": 3.78, "HSE06-D3(BJ)": 4.82}, "band_edges_from_the_vacuum_eV": {"r²SCAN+rVV10": {"highest_filled": -8.6, "lowest_empty": -4.82}, "HSE06-D3(BJ)": {"highest_filled": -9.31, "lowest_empty": -4.49}}, "dipole_e_Å": 0.0}, {"state": "the arriving gas", "is": "a molecule of TiCl₄", "lengths_Å": {"Ti97–Cl99": 2.17}, "bonded_neighbours_Å": {"Ti97": "Cl98 2.17, Cl101 2.17, Cl100 2.17, Cl99 2.17", "Cl99": "Ti97 2.17"}, "bader_charges_e": {"Ti97": 2.03, "Cl99": -0.51}, "homo_lumo_gap_eV": {"r²SCAN+rVV10": 4.07, "HSE06-D3(BJ)": 5.11}}, {"state": "the path's start", "is": "a minimum", "energy_eV": -1.97, "lengths_Å": {"Cl99–In22": 4.48, "Ti97–F86": 2.01, "Ti97–Cl99": 2.36}, "bonded_neighbours_Å": {"In22": "F85 2.07, F41 2.09, F73 2.10, F87 2.11, Cl95 2.49, Cl96 2.55", "F86": "Ti97 2.01, In19 2.27, In23 2.57", "Ti97": "F89 1.89, F86 2.01, Cl101 2.18, Cl100 2.30, Cl99 2.36, Cl98 2.52", "Cl99": "Ti97 2.36, In23 2.61"}, "bader_charges_e": {"In22": 2.07, "F86": -0.75, "Ti97": 2.22, "Cl99": -0.54, "sum over the atoms from the gas": 0.15}, "gap_eV": {"r²SCAN+rVV10": 3.14, "HSE06-D3(BJ)": 4.22}, "dipole_e_Å": -0.11, "other_bonds_since_the_reactants": "In17–Cl100, In19–Cl98, In23–Cl99 and F89–Ti97 formed, and In19–F89 and In23–F86 parted"}, {"state": "the path's end", "is": "no minimum, but the point to which the atoms were dragged", "energy_eV": -0.94, "lengths_Å": {"Cl99–In22": 3.03, "Ti97–F86": 1.89, "Ti97–Cl99": 3.45}, "other_bonds_since_the_reactants": "In19–Cl98, In23–Cl99 and F89–Ti97 formed, and In19–F89 and In23–F86 parted"}, {"state": "the surface after the step", "is": "a minimum", "lengths_Å": {"Cl99–In22": 4.5}, "bonded_neighbours_Å": {"In22": "F85 2.07, F41 2.08, F73 2.10, F87 2.11, Cl95 2.48, Cl96 2.56", "Cl99": "In23 2.44, In19 2.56"}, "bader_charges_e": {"In22": 2.07, "Cl99": -0.55}, "gap_eV": {"r²SCAN+rVV10": 3.75, "HSE06-D3(BJ)": 4.79}, "band_edges_from_the_vacuum_eV": {"r²SCAN+rVV10": {"highest_filled": -8.59, "lowest_empty": -4.83}, "HSE06-D3(BJ)": {"highest_filled": -9.29, "lowest_empty": -4.5}}, "dipole_e_Å": -0.02, "other_bonds_since_the_reactants": "In19–Cl99 and In23–Cl99 formed"}, {"state": "the leaving gas", "is": "a molecule of TiCl₃F", "lengths_Å": {"Ti97–F86": 1.74}, "bonded_neighbours_Å": {"F86": "Ti97 1.74", "Ti97": "F86 1.74, Cl98 2.18, Cl100 2.18, Cl101 2.18"}, "bader_charges_e": {"F86": -0.59, "Ti97": 2.13}, "homo_lumo_gap_eV": {"r²SCAN+rVV10": 4.17, "HSE06-D3(BJ)": 5.21}}]}, "structures": {"about": "Positions in Å of the reacting groups and the atoms that hold them, with the vacuum along +z. The minima and saddles are r²SCAN+rVV10's. The slab is periodic in its plane, so two bonded atoms may be printed a cell apart.", "the path's start": "In17 -4.18 -5.26 14.98; In19 1.78 -5.12 14.85; In22 1.97 -0.23 14.99; In23 -1.42 -2.27 15.05; F41 1.28 0.50 13.16; F73 2.95 1.57 15.41; F85 3.53 -0.91 13.80; F86 -0.31 -4.54 15.50; F87 0.60 -1.83 14.78; F89 -0.71 -6.84 16.72; Cl95 0.04 0.73 16.24; Cl96 3.58 -1.12 16.75; Ti97 -0.72 -5.08 17.40; Cl98 1.77 -5.40 17.28; Cl99 -0.75 -2.73 17.53; Cl100 -3.01 -5.31 17.48; Cl101 -0.45 -5.35 19.54", "the surface after the step": "In17 1.55 4.95 14.86; In19 1.51 -5.29 14.90; In22 2.01 -0.16 14.94; In23 -1.39 -2.42 14.90; F41 1.40 0.65 13.12; F73 3.18 1.50 15.49; F85 3.50 -1.04 13.81; F87 0.53 -1.60 14.50; F89 6.21 3.57 16.16; Cl95 0.17 0.76 16.31; Cl96 3.44 -1.27 16.75; Cl99 -0.08 -3.90 16.33"}, "notes_on_the_results": {"doubts": ["Another proposed path, which might be lower, came to nothing in DFT. It reacted in another way first.", "The path was followed only to where the leaving halogen is still bonded to the surface, so a saddle may follow, and the rise may be larger."]}, "run_times": ["search for low forms with the learned potential PET-MAD and D3(BJ), 3 runs (96 atoms): 831 to 1,127 s each on 16 vCPUs (AMD EPYC, Intel Xeon).", "r²SCAN+rVV10 relaxation, with the learned potential PET-MAD choosing the steps, 12 runs (96 to 101 atoms): 27 to 89 s each on 16 vCPUs (AMD EPYC, Intel Xeon).", "r²SCAN+rVV10 single point, with a search for lower electronic states, 14 runs (96 to 101 atoms): 36 to 117 s each on 16 vCPUs (AMD EPYC, AMD EPYC 9755, Intel Xeon 6975P-C).", "search for a molecule's low forms with the learned potential OrbMol-v2, 2 runs (5 atoms): 14 to 16 s each on 8 vCPUs (AMD EPYC).", "search for the step's paths with the learned potential PET-MAD and D3(BJ) (101 atoms): 7,245 s on 16 vCPUs (AMD EPYC).", "r²SCAN+rVV10 relaxation of a molecule in the DFT code, with the learned potential PET-MAD choosing the steps, 3 runs (5 atoms): 20 to 56 s each on 8 vCPUs (AMD EPYC, Intel Xeon).", "r²SCAN+rVV10 single point of a molecule in the DFT code, with a search for lower electronic states, 5 runs (5 atoms): 30 to 44 s each on 8 vCPUs (AMD EPYC, AMD EPYC 9755).", "r²SCAN+rVV10 search for saddles and their ends in the DFT code, with the learned potential PET-MAD choosing the steps (101 atoms): 3,498 s on 16 vCPUs (Intel Xeon).", "rev-vdW-DF2 single point of a molecule in the DFT code, with a search for lower electronic states, 4 runs (5 atoms): 15 to 27 s each on 8 vCPUs (AMD EPYC).", "RPBE single point of a molecule in the DFT code, with a search for lower electronic states, 4 runs (5 atoms): 8 to 14 s each on 8 vCPUs (AMD EPYC).", "HSE06-D3(BJ) single point of a molecule in the DFT code, with a search for lower electronic states, 2 runs (5 atoms): 21 to 23 s each on 8 vCPUs (AMD EPYC).", "ωB97M-V single point of a molecule in the DFT code, with a search for lower electronic states, 2 runs (5 atoms): 53 to 58 s each on 8 vCPUs (AMD EPYC).", "rev-vdW-DF2 single point, with a search for lower electronic states, 4 runs (96 atoms): 29 to 62 s each on 16 vCPUs (AMD EPYC, AMD EPYC 9755).", "RPBE single point, with a search for lower electronic states, 4 runs (96 atoms): 19 to 34 s each on 16 vCPUs (AMD EPYC, AMD EPYC 9755).", "HSE06-D3(BJ) single point, with a search for lower electronic states (96 atoms): 23 s on one H100.", "ωB97M-V single point, with a search for lower electronic states (96 atoms): 23 s on one H100.", "rev-vdW-DF2 single points on 2 structures in the DFT code, with a search for lower electronic states (101 atoms): 154 s on 16 vCPUs (Intel Xeon).", "RPBE single points on 2 structures in the DFT code, with a search for lower electronic states (101 atoms): 101 s on 16 vCPUs (Intel Xeon).", "HSE06-D3(BJ) single points on 2 structures in the DFT code, with a search for lower electronic states (101 atoms): 30 s on one H100.", "ωB97M-V single points on 2 structures in the DFT code, with a search for lower electronic states (101 atoms): 68 s on one H100.", "r²SCAN+rVV10 force constants by finite differences in the DFT code, 3 runs (96 to 101 atoms): 733 to 1,189 s each on 16 vCPUs (AMD EPYC 9755, Intel Xeon).", "r²SCAN+rVV10 force constants by finite differences in the DFT code, 2 runs (5 atoms): 84 to 97 s each on 8 vCPUs (AMD EPYC).", "search for bound states with the learned potential PET-MAD and D3(BJ) (101 atoms): 152 s on 16 vCPUs (Intel Xeon).", "HSE06-D3(BJ) single point, with a search for lower electronic states, 3 runs (96 atoms): 14 to 15 s each on one H200.", "ωB97M-V single point, with a search for lower electronic states, 3 runs (96 atoms): 20 to 23 s each on one H200.", "r²SCAN+rVV10 relaxation of a molecule in the DFT code, with the learned potential OrbMol-v2 choosing the steps, 2 runs (5 atoms): 15 to 17 s each on 16 vCPUs (AMD EPYC).", "HSE06-D3(BJ) single point of a molecule in the DFT code, with a search for lower electronic states (5 atoms): 10 s on one H100.", "ωB97M-V single point of a molecule in the DFT code, with a search for lower electronic states, 2 runs (5 atoms): 13 to 16 s each on one H200.", "HSE06-D3(BJ) single point of a molecule in the DFT code, with a search for lower electronic states (5 atoms): 14 s on one H200."]}